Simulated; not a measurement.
{"formula": "Li2Mo(PO4)2", "space_group": "Cc", "property": "refractive index and optical absorption", "method": {"name": "r²SCAN+U by independent particles, moved to HSE06's gap, without excitons, local fields, phonons or spin–orbit coupling", "program": "dft", "known_error": "We have no test on magnets, and in our tests on 54 other crystals with direct gaps over 1.2 eV, it missed the refractive index measured below the gap by 3% on average."}, "notes": ["In a magnet one shift for all transitions is crude, and those within an ion's own shell, which colour many such crystals, are missing.", "The onsets share the error of HSE06's gap. In our one test on a magnet of a 4d or 5d metal HSE06's gap was about 2 eV wider than the measured one, and in 44 magnetic insulators of 3d metals it missed by 0.7 eV on average.", "Coordinates of k are in the reciprocal axes of the conventional cell.", "The remaining notes are on the crystal's structure and ground state.", "The gap in r²SCAN+U may be too narrow, but a U on Mo or W can also open a gap in a crystal that is really a metal.", "r²SCAN+U can choose the wrong magnetic order, or give one to a crystal that really has none."], "caution": "Some of these results are doubtful; see the notes after them.", "values": {"refractive_index_at_long_wavelengths": 1.74, "electronic_permittivity": 3.01, "refractive_index_at_589_nm": 1.8, "refractive_index_at_589_nm_by_polarisation": {"at 47° from a": 1.72, "along b": 1.84, "at 39° from c": 1.84}, "birefringence_at_long_wavelengths": 0.096, "birefringence_at_589_nm": 0.127, "abbe_number": null, "onset_of_direct_absorption_at_1_per_μm_eV": 1.97, "onset_above_band_gap_eV": 0.07, "onset_of_direct_absorption_at_10_per_μm_eV": 3.77, "direct_absorption_at_589_nm_per_μm": 1.6, "efficiency_of_an_ideal_solar_cell_0.5_μm_thick_by_direct_absorption_percent": 15.6}, "structure": {"cell": {"a": 8.968, "b": 4.825, "c": 15.644, "beta": 98.19}, "sites": [["Li", "4a", 0, 0.1678, 0], ["Li", "4a", 0.1806, 0.2181, 0.3857], ["Mo", "4a", 0.1341, 0.2879, 0.1943], ["P", "4a", 0.2819, 0.1905, 0.5863], ["P", "4a", 0.4891, 0.267, 0.3022], ["O", "4a", 0.0266, 0.0455, 0.729], ["O", "4a", 0.0392, 0.0994, 0.8888], ["O", "4a", 0.0781, 0.4893, 0.2971], ["O", "4a", 0.1747, 0.0624, 0.0891], ["O", "4a", 0.2442, 0.3986, 0.6545], ["O", "4a", 0.2692, 0.3128, 0.4969], ["O", "4a", 0.3204, 0.1908, 0.2882], ["O", "4a", 0.446, 0.0911, 0.6109]], "relaxed_in": "r²SCAN+U (U = 2.7 eV on Mo)", "starting_structure": "a calculated one from the Alexandria database"}, "ground_state": {"method": "r²SCAN+U", "program": "dft", "energy_above_hull_meV_per_atom": 24, "magnetic_order": "ferromagnetic", "kind_of_order_is_decided_in_this_method": false}, "notes_on_the_results": {"notes": ["Every transition is moved up by 0.41 eV, which makes the least direct gap 1.90 eV, as in HSE06. That is also its band gap.", "The transition across r²SCAN+U's least direct gap, at the zone-boundary point k = (1, 0, 0), is forbidden or nearly so: its Kane energy 2|p|²/m is under 0.01 eV. No transition at that point up to 3.0 eV higher has a mean Kane energy of 1 eV.", "Some polarisation reaches 1 per μm at 1.92 eV, but from 2.98 to 3.43 eV none does, and only at 3.62 eV do they all. The first polarisation lies along b and the last at 42° from a, 90° apart. In between, the strongest absorption falls back to 0.00 per μm, at 3.15 eV.", "Up to 9 eV, the mean ε₂, smoothed by 0.1 eV, has 7 peaks, of which the lowest in energy and the most prominent are 0.25 at 2.2 eV, 1.5 at 3.9 eV, 1.3 at 5.8 eV and 1.8 at 7.3 eV.", "Light of 589 nm lies above the direct gap, so the index there is the real part of a complex one, which we haven't tested and which can change fast with the wavelength. The mean index doesn't rise from 656 nm to 486, where it is 1.82 and 1.76, so it has no Abbe number.", "Sunlight (AM1.5G) offers 17.1 mA/cm² above the band gap of 1.90 eV, of which a film 500 nm thick on a mirror, with no reflection at its front, absorbs 10.7. With only the radiative loss of a perfect absorber with that gap, a film's efficiency would be 15.6%.", "A weaker band lies below the main absorption, and the onset at 1 per μm may be either's.", "HSE06 can hold up moments and open a false gap in a compound of a 4d or 5d metal that is really a metal, as many ruthenates and molybdates are.", "The remaining notes are on the crystal's structure and ground state.", "The magnetic order is undecided, since the lowest states are too close to rank with confidence."]}, "run_times": {"this_property": ["HSE06 single point with band energies, 2 runs (26 atoms, 30 k-points, bands at 4 k-points, spin-polarised): 1.9 to 2.7 min each on 16 vCPUs (Intel Xeon).", "PBEsol+U single point, 2 runs (26 atoms, 9 k-points, spin-polarised): 17 to 18 s each on 4 vCPUs (Intel Xeon).", "PBEsol+U search for the lowest filling of the orbitals (26 atoms, 9 k-points, spin-polarised, light settings): 3.0 min on 4 vCPUs (Intel Xeon).", "r²SCAN+U single point with independent-particle optics (26 atoms, 120 k-points, 60-point k-mesh for the optics, 164 bands, k·p interpolation between the k-points, spin-polarised): 1.9 min on 16 vCPUs (Intel Xeon).", "r²SCAN+U single point with independent-particle optics (26 atoms, 120 k-points, 1 k-point for the optics, 43 empty bands, spin-polarised): 1.7 min on 16 vCPUs (Intel Xeon).", "Together these used 2.4 vCPU-hours."]}}